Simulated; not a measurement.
{"formula": "ZnMnIrO6", "space_group": "P-31c", "property": "Bader charges", "method": {"name": "r²SCAN+U (U = 1.7 eV on Mn), with Bader's analysis of the density", "program": "our DFT code", "known_error": "In our tests on over 100 crystals, our DFT code's and VASP's mean charges of an element differed by 0.01 e in the median, and by about 0.3 e at most, in perchlorates, where our DFT code's match a calculation with all the electrons."}, "notes": ["A Bader charge is not an oxidation state: in a salt it's usually smaller, and in an alloy it also counts how the atoms share the space.", "Our own script averages the atoms' charges, and gives any maximum of the density on a bond between two like atoms of a non-metal or metalloid to those atoms.", "The values leave out spin–orbit coupling.", "The remaining notes are on the crystal's structure and ground state.", "r²SCAN+U can choose the wrong magnetic order, or give one to a crystal that really has none."], "caution": "The crystal's structure or ground state is in some doubt; see the notes after the results.", "values": {"mean_charges_e": {"Zn": 1.47, "Mn": 2.01, "Ir": 2.25, "O": -0.96}, "mean_basin_volumes_Å3": {"Zn": 8.9, "Mn": 6.5, "Ir": 10.6, "O": 11.3}}, "structure": {"cell": {"a": 4.955, "c": 8.821}, "sites": [["Zn", "2b", 0, 0, 0], ["Mn", "2c", "1/3", "2/3", 0.25], ["Ir", "2d", "2/3", "1/3", 0.25], ["O", "12i", 0.0053, 0.3554, 0.1331]], "relaxed_in": "r²SCAN+U (U = 1.7 eV on Mn)", "starting_structure": "a calculated one from the Alexandria database"}, "ground_state": {"method": "r²SCAN+U", "program": "our DFT code", "energy_above_hull_meV_per_atom": 63, "magnetic_order": "antiferromagnetic", "kind_of_order_is_decided_in_this_method": false}, "notes_on_the_results": {"notes": ["The remaining notes are on the crystal's structure and ground state.", "The magnetic order is undecided, since the states that were compared may fill their orbitals differently.", "The crystal has moments on Ir, which has no U, and in our tests on such compounds the gap in r²SCAN+U was typically a third of HSE06's.", "The ground state leaves out spin–orbit coupling, which is strong on Ir, and can change or remove the moments, and with them the order and any gap.", "A further run with spin–orbit coupling ended with markedly other moments than the ground state's, which may or may not be the coupling's doing."]}, "run_times": {"this_property": ["Our DFT code, r²SCAN+U single point with Bader charges (36 atoms, 108 k-points, spin-polarised): 59 s on 16 vCPUs (AMD EPYC)."]}}